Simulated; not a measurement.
{"formula": "Rb2TbNpO6", "space_group": "Fm-3m", "property": "band gap", "method": {"name": "HSE06, without phonons or spin–orbit coupling, but for the values that name the coupling", "program": "our DFT code", "known_error": "In our three tests on gaps that end in an empty f level, HSE06 without spin–orbit coupling lay 0 to 1.1 eV above the measured optical gap."}, "notes": ["HSE06's band edges were sought on its k-mesh, at points where the ground state's bands lie at or near their edges, and where its own levels pointed to a narrower gap. So a place that symmetry doesn't fix is usually taken from those bands, and is only rough.", "Real 4f levels can lie within the gap, and absorb light below it.", "Coordinates of k are in the reciprocal axes of the conventional cell.", "The remaining notes are on the crystal's structure and ground state.", "Tb is calculated as trivalent, with its 4f electrons held in the core, so their moment and levels are left out. Its PAW file is pslibrary's, regenerated with an added f projector that was set by agreement with VASP.", "The ground state's values with spin–orbit coupling are our DFT code's without it, plus the changes that VASP finds in r²SCAN, since our DFT code can't add it with our PAW files that hold 4f electrons in the core."], "caution": "The crystal's structure or ground state is in some doubt; see the notes after the results.", "structure": {"cell": {"a": 8.619}, "sites": [["Rb", "8c", 0.25, 0.25, 0.25], ["Tb", "4a", 0, 0, 0], ["Np", "4b", 0.5, 0.5, 0.5], ["O", "24e", 0.2653, 0, 0]], "relaxed_in": "r²SCAN", "starting_structure": "a calculated one from the Alexandria database"}, "values": {"band_gap_eV": 3.07, "gap_type": "indirect, but nearly direct", "valence_top_at": "near k = (0.75, 0.34, 0)", "conduction_bottom_at": "Γ", "least_direct_gap_eV": 3.08, "least_direct_gap_at": "near k = (0.4, 0.4, 0)", "band_gap_with_spin_orbit_eV": 2.71, "least_direct_gap_with_spin_orbit_eV": 2.72}, "ground_state": {"method": "r²SCAN", "program": "our DFT code", "energy_above_hull_meV_per_atom": 22, "band_gap_eV": 1.38, "band_gap_with_spin_orbit_eV": 1.02, "magnetic_order_without_4f_moments": "none"}, "notes_on_the_results": {"notes": ["The gap with spin–orbit coupling is HSE06's, less the 0.36 eV that the coupling takes from the gap in VASP's r²SCAN on this structure. That is only an estimate, and may be too wide, since VASP's band edges weren't searched for. The least direct gap with it is estimated in the same way. The coupling can't be added in our DFT code, since our PAW files with 4f electrons in the core are only scalar-relativistic.", "The remaining notes are on the crystal's structure and ground state.", "Tb's filled 4f level can really lie above the anions' bands, and narrow the gap greatly. Tb₂O₃'s measured optical gap is 3.8 eV (quoted by Gillen et al., arXiv:1208.0503), while in our test HSE06 gave 5.1 with Tb's 4f shell frozen. Tb is really tetravalent in oxides such as Na₂TbO₃, but is held trivalent here. By this crystal's formula, its anions need more than three electrons from each Tb, so it may really hold Tb⁴⁺, with another gap, a smaller volume and a lower energy.", "The ground state's band edges weren't searched for again with spin–orbit coupling, so its gap with that may be too wide."]}, "run_times": {"this_property": ["Our DFT code, HSE06 single point with band energies (10 atoms, 5×5×5 k-mesh, bands at 7 k-points): 1.9 min on 16 vCPUs (Intel Xeon)."]}}